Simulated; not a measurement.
{"film": "amorphous In–Ga oxide (In:Ga = 3:1)", "defect": "one added H", "method": "Plane-wave PAW DFT in VASP 6.6.1, with the potentials In_d, Ga_d_GW, Zn, O and H, at 450 eV, in a periodic amorphous cell of about 72 metal atoms, made self-consistent at the one k-point (¼, ¼, ¼). Each run begins with a rough one in PBEsol, which in a charged cell gives a BRMIX warning, as it starts from neutral atoms. Every run is a single point at a structure that r²SCAN relaxed in our DFT code, in a cell that a learned potential had quenched. A defect's structure is a minimum from a search about one site. It needn't be the lowest there, nor its charge the stable one. The cell has one defect for about 100 O, and a uniform background cancels any charge. Its O are matched to the perfect film's by the least movement, which also names any vacant site, and a distance from the defect is from the nearest of that site and its H. The O K edge is the absorption of X-rays by one O's 1s electron, in the dipole approximation, as the mean of three polarisations. The cell is made self-consistent, without spin, with a whole 1s electron or half of one taken from that O and from the cell, in the meta-GGA r²SCAN or LAK. With that density held, the empty levels are found at four special k-points. A line's energy is its level, plus the cost in total energy of the whole hole in the same functional, plus one constant for each method, which puts crystalline ZnO's highest peak at 537.6 eV, the median of seven published spectra, which span 1.1 eV. Lines are Gaussians, 1 eV wide at half height, and there are no vibrations or excitations of a second electron. Everything is for 528 to 548 eV. The edge is where the cross-section first reaches 0.25 Mb, the mean energy is weighted by it, and a peak is a maximum that stands out by 3% of the highest. An initial-state shift is the depth of r²SCAN's 1s level with no hole, less the mean in the perfect cell. For that, the levels of the half of the atoms that lie furthest from the defect are aligned with the perfect cell's. The O is the hydroxyl's, or at a vacancy the one within 4 Å whose level the vacancy changes most, up or down. It's compared with the O at the same site of the perfect film. A film's spectrum would be the mean over all its O. The initial-state shifts aren't corrected for the charged defect's periodic images or background. In, Ga and Zn count as bonded to O within 2.65, 2.35 and 2.5 Å, and to H within 2.45, 2.2 and 2.25, and H to O within 1.3.", "film's_making": "The film is modelled by 8 cubic, periodic and stoichiometric cells of 180 atoms, with no surface and no hydrogen of their own. A learned potential cooled each from a melt, at 10 K/ps from 1,900 to 700 K, at no pressure. r²SCAN relaxed the cells to zero pressure, though a cube keeps a shear stress of about 1 GPa, and aged them: it put a vacancy (neutral, and +2) or a proton at each O, or a hydride beside each metal atom, relaxed, undid that and relaxed again, and kept any form that was over 0.04 eV lower with no O–O or metal–metal bond. A wider search can still find lower ones. A sputtered or ALD film isn't made so, and its structure may differ.", "known_errors": "At three sites in r²SCAN with a whole hole, a 3×3×3 mesh in place of the four k-points changed the cross-section by 1% on average, and moved the edge and peaks by at most 0.1 eV, though a faint peak can come or go. No larger cell was tried, and no second code has repeated a spectrum.", "lab_check": "Six measured peaks of crystalline β-Ga₂O₃, In₂O₃ and Mg(OH)₂ were compared with our nearest ones. On the scale that we had fixed beforehand, from the highest peaks of ZnO and MgO, r²SCAN's with a whole hole were 1.0 eV off on average, or 30% of the peaks' spacing, which misses our bar of 15%. That matched different peaks of MgO, so after seeing the spectra we set the scale here on ZnO alone. On it the miss is 0.5 eV (15%) with a whole hole in either functional, which is no fresh test. Half a hole does as well on the oxides, but gives no separate first peak in the hydroxide. The heights weren't checked, and we found no measured spectrum of a film like these or of a defect.", "series": "O K edges: added H atoms in amorphous In–Ga oxide (In:Ga = 3:1)", "cell": {"name": "cell 1, site 148", "atoms_with_no_defect": "In54 Ga18 O108", "side_Å": 13.27, "film's_density_g/cm³": 6.51}, "charge": "+1", "hydrogen_is": "a hydroxyl", "atoms_within_4_Å_of_the_defect_or_described_below,_by_their_numbers_in_this_cell,_xyz_in_Å": "H 180: 0.00 0.00 0.00; O 142: 0.64 -0.74 -0.10; O 141: -1.18 1.40 -0.43; Ga 58: 2.39 -0.01 0.12; O 91: 1.61 1.56 -0.85; In 33: -0.04 1.26 -2.17; Ga 63: -0.13 -2.52 0.13; In 0: -2.52 0.17 0.50; O 111: -1.94 -1.69 -0.35; O 148: 0.18 -2.46 2.02; O 163: 2.55 1.26 1.51; O 150: -2.06 -0.18 2.49; O 135: -0.53 -0.47 -3.15; In 40: 1.36 2.91 0.82; O 93: -0.43 2.82 2.11; O 74: 1.27 -3.30 -0.82; O 126: 3.12 -1.40 1.31; O 168: 3.38 -0.94 -1.24; In 37: -0.50 -1.14 3.58; In 4: -2.16 -1.64 -2.66; In 48: -1.82 3.34 0.53; Ga 60: 2.04 -2.33 2.53", "O": "atom 142", "is": "a hydroxyl's O", "neighbours_(and_how_many_O_each_metal_has)": "Ga at 1.91 Å (5 O), Ga at 1.95 Å (5 O); H at 0.978 Å", "from_the_defect_Å": 0.98, "in_the_perfect_film": "Ga at 1.87 Å (5 O), Ga at 1.88 Å (5 O), In at 2.35 Å (6 O)", "moved_from_there_Å": 0.49, "initial-state_shift_in_r²SCAN_eV": 0.61, "of_which_the_change_from_the_perfect_film_eV": 1.26, "absorption_in_the_perfect_film": {"cross-section_in_Mb_at_every_0.5_eV_from_528_eV": {"r²SCAN, whole hole": "0.00 0.00 0.00 0.00 0.01 0.02 0.05 0.10 0.20 0.39 0.69 0.95 1.05 0.95 0.84 0.77 0.65 0.63 0.62 0.68 0.74 0.71 0.64 0.59 0.61 0.62 0.60 0.57 0.49 0.41 0.37 0.39 0.41 0.48 0.55 0.52 0.43 0.37 0.33 0.31 0.29", "r²SCAN, half a hole": "0.00 0.00 0.00 0.01 0.03 0.05 0.08 0.14 0.23 0.38 0.55 0.71 0.90 1.03 1.04 0.86 0.78 0.74 0.76 0.86 0.87 0.80 0.70 0.68 0.72 0.77 0.80 0.78 0.67 0.52 0.46 0.44 0.48 0.59 0.64 0.59 0.53 0.47 0.40 0.36 0.35", "LAK, whole hole": "0.00 0.00 0.00 0.00 0.01 0.03 0.06 0.11 0.21 0.41 0.70 0.94 1.03 0.95 0.84 0.73 0.60 0.58 0.59 0.66 0.72 0.69 0.62 0.55 0.57 0.59 0.57 0.54 0.48 0.42 0.38 0.39 0.41 0.47 0.54 0.52 0.43 0.36 0.33 0.30 0.28"}, "peaks_in_eV_(and_Mb)": {"r²SCAN, whole hole": "534.0 (1.05), 538.0 (0.74), 540.3 (0.62), 545.1 (0.55)", "r²SCAN, half a hole": "534.8 (1.06), 537.8 (0.88), 541.0 (0.80), 544.9 (0.64)", "LAK, whole hole": "534.0 (1.03), 538.0 (0.72), 540.4 (0.59), 545.1 (0.55)"}, "edge_eV": {"r²SCAN, whole hole": 532.17, "r²SCAN, half a hole": 532.08, "LAK, whole hole": 532.13}, "mean_energy_eV": {"r²SCAN, whole hole": 538.85, "r²SCAN, half a hole": 539.16, "LAK, whole hole": 538.84}}, "absorption_with_the_defect": {"cross-section_in_Mb_at_every_0.5_eV_from_528_eV": {"r²SCAN, whole hole": "0.00 0.00 0.00 0.00 0.00 0.00 0.00 0.00 0.01 0.02 0.05 0.11 0.19 0.34 0.59 0.88 1.21 1.38 1.13 0.89 0.93 1.01 1.03 1.07 0.96 0.76 0.67 0.62 0.60 0.59 0.60 0.60 0.57 0.53 0.48 0.43 0.40 0.42 0.45 0.43 0.35", "r²SCAN, half a hole": "0.00 0.00 0.00 0.00 0.00 0.00 0.00 0.01 0.02 0.04 0.06 0.10 0.16 0.25 0.37 0.49 0.68 0.98 1.04 0.82 0.82 0.89 1.06 1.35 1.33 1.08 0.90 0.84 0.82 0.81 0.83 0.86 0.86 0.77 0.63 0.52 0.51 0.56 0.59 0.50 0.42", "LAK, whole hole": "0.00 0.00 0.00 0.00 0.00 0.00 0.00 0.00 0.01 0.02 0.05 0.11 0.19 0.33 0.59 0.89 1.18 1.34 1.14 0.91 0.89 0.96 0.97 1.01 0.95 0.77 0.66 0.61 0.57 0.56 0.57 0.59 0.58 0.54 0.49 0.44 0.40 0.41 0.44 0.43 0.35"}, "peaks_in_eV_(and_Mb)": {"r²SCAN, whole hole": "536.4 (1.38), 539.5 (1.07), 547.1 (0.45)", "r²SCAN, half a hole": "536.8 (1.07), 539.7 (1.39), 543.7 (0.87), 546.9 (0.59)", "LAK, whole hole": "536.4 (1.34), 539.6 (1.01), 547.2 (0.44)"}, "edge_eV": {"r²SCAN, whole hole": 534.24, "r²SCAN, half a hole": 534.48, "LAK, whole hole": 534.25}, "mean_energy_eV": {"r²SCAN, whole hole": 539.98, "r²SCAN, half a hole": 540.79, "LAK, whole hole": 539.99}}, "change_from_the_perfect_film_eV": {"edge": {"r²SCAN, whole hole": 2.07, "r²SCAN, half a hole": 2.4, "LAK, whole hole": 2.12}, "mean energy": {"r²SCAN, whole hole": 1.12, "r²SCAN, half a hole": 1.63, "LAK, whole hole": 1.16}}, "run_times": ["r²SCAN ground state, with core levels and field gradients, in VASP, 2 runs (180 to 181 atoms): 640 to 849 s each on 16 vCPUs (Intel Xeon).", "r²SCAN single point with a core hole, and its absorption at that density, in VASP, 2 runs (180 to 181 atoms): 2,082 to 2,359 s each on 16 vCPUs (AMD EPYC).", "r²SCAN single point with half a core hole, and its absorption at that density, in VASP, 2 runs (180 to 181 atoms): 2,282 to 3,443 s each on 16 vCPUs (AMD EPYC, Intel Xeon).", "LAK single point with a core hole, and its absorption at that density, in VASP, 2 runs (180 to 181 atoms): 2,809 to 3,091 s each on 16 vCPUs (AMD EPYC).", "LAK ground state, with core levels and field gradients, in VASP, 2 runs (180 to 181 atoms): 784 to 821 s each on 16 vCPUs (AMD EPYC, Intel Xeon)."]}